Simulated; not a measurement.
{"formula": "Y2RuPt3Al4", "space_group": "P-4m2", "property": "Mössbauer parameters", "of": {"nucleus": "99Ru"}, "method": {"name": "r²SCAN", "program": "dft", "known_error": "In our tests its isomer shifts missed 11 measured ones by 0.06 mm/s on average, of a range of 1.9."}, "notes": ["The parameters are for atoms at rest. Velocities are for the γ ray of 89.4 keV. The coupling is eQVzz, for the excited level's tabulated quadrupole moment Q of +231 mb (Stone, IAEA, INDC(NDS)-0833, 2021).", "The isomer shift is against Ru metal, from the density at the nucleus by a straight line that is fitted to the measured shifts of 11 sites. Four of those are complex ions, which we calculated in salts of our own choice. We haven't compared this nucleus's calculated couplings with measured ones.", "Spin–orbit coupling is left out, which can move the gradients at and beside Pt. In our tests it moved some heavy elements' by next to nothing, and Bi's in Bi₂Se₃ by over half."], "values": {"sites": {"Ru": {"isomer_shift_mm_per_s": -0.32, "quadrupole_coupling_mm_per_s": 0.61, "Vzz_1e21_V_per_m2": 7.83, "asymmetry": 0, "Vzz_axis": "along c"}}}, "structure": {"cell": {"a": 4.265, "c": 9.981}, "sites": [["Y", "2g", 0, 0.5, 0.236], ["Ru", "1a", 0, 0, 0], ["Pt", "1b", 0.5, 0.5, 0], ["Pt", "2g", 0, 0.5, 0.633], ["Al", "1c", 0.5, 0.5, 0.5], ["Al", "1d", 0, 0, 0.5], ["Al", "2g", 0, 0.5, 0.8774]], "relaxed_in": "r²SCAN", "starting_structure": "a calculated one from the Alexandria database"}, "ground_state": {"method": "r²SCAN", "program": "dft", "energy_above_hull_meV_per_atom": 53, "magnetic_order": "none"}, "notes_on_the_results": {"notes": ["By Löwdin's projections, Ru's d orbitals hold 7.66 electrons, and dxy + dx²−y² − (dxz + dyz)/2 − dz² is −0.19, with z along the axis of Vzz. These counts move charge from anions to cations, so they compare only between sites with like neighbours, and to about 0.03 electron. A positive imbalance makes Vzz more positive, but uneven p orbitals, which aren't counted, often outweigh it."]}, "run_times": {"this_property": ["r²SCAN single point with electric field gradients (10 atoms, 2,250 k-points): 25 s on 16 vCPUs (AMD EPYC).", "r²SCAN single point with electric field gradients (10 atoms, 1,024 k-points): 41 s on 4 vCPUs (AMD EPYC).", "r²SCAN single point (10 atoms, 486 k-points): 33 s on 4 vCPUs (AMD EPYC).", "Together these used 12 vCPU-minutes."]}}